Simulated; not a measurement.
{"formula": "Ag2Cu2TiS4", "space_group": "I-42m", "property": "Seebeck coefficient against doping and temperature", "of": {"carriers": "electrons"}, "method": {"name": "Boltzmann equation at a constant relaxation time, on HSE06's bands with spin–orbit coupling, as our own script fitted them to its levels and r²SCAN's", "program": "The DFT code and BoltzTraP2 26.3.1", "known_error": "In our only tests with gaps over 1 eV in r²SCAN, on three oxides and TiCoSb, whose gaps reach 2.2 eV, it fell short of all 14 measured coefficients, typically by a third."}, "notes": ["BoltzTraP2 interpolated the bands from 162 k-points that symmetry leaves distinct, and misses further points near the edges by about 2 meV.", "Each mass is that of one parabolic band with as many electrons and the same conductivity or Seebeck coefficient.", "The values without an axis are for grains of all orientations side by side.", "While one sign of carrier conducts, the coefficient depends on how the relaxation time changes with energy, and not on its length. The second set of values has scattering in proportion to the density of states, which in doped crystals missed measurements by more, nearly always falling short, and sometimes had the wrong sign.", "Doping only moves the Fermi level in the static crystal's bands, which is crude at 10²¹ per cm³. Phonon drag and polarons are left out, and whether the crystal can be so doped or so heated isn't calculated.", "The remaining notes are on the crystal's structure and ground state.", "r²SCAN puts Cu's and Ag's filled d levels too high, so such a compound's gap is typically 0.6 to 1.1 eV too narrow, and can close."], "caution": "Some of these results are doubtful; see the notes after them.", "values": {"net_doping_per_cm3": [1e+18, 1e+19, 1e+20, 1e+21], "seebeck_coefficient_microvolt_per_K": {"300 K": [-618, -420, -229, -84], "600 K": [-724, -526, -331, -156], "900 K": [-788, -590, -393, -206]}, "seebeck_coefficient_with_scattering_by_density_of_states_microvolt_per_K": {"300 K": [-544, -347, -162, -27], "600 K": [-647, -449, -254, -79], "900 K": [-710, -512, -315, -128]}, "seebeck_coefficient_by_axis_microvolt_per_K": {"a": {"300 K": [-616, -419, -228, -92], "600 K": [-731, -533, -337, -165], "900 K": [-793, -595, -398, -210]}, "c": {"300 K": [-620, -422, -231, -68], "600 K": [-711, -513, -316, -135], "900 K": [-775, -577, -380, -194]}}, "conductivity_over_relaxation_time_1e18_per_ohm_m_s": {"300 K": [0.022, 0.22, 2.1, 14], "600 K": [0.015, 0.15, 1.4, 12], "900 K": [0.01, 0.1, 1.0, 9.0]}, "conductivity_over_relaxation_time_by_axis_1e18_per_ohm_m_s": {"a": {"300 K": [0.022, 0.22, 2.1, 14], "600 K": [0.015, 0.15, 1.5, 12], "900 K": [0.011, 0.11, 1.1, 9.7]}, "c": {"300 K": [0.022, 0.21, 2.1, 15], "600 K": [0.014, 0.14, 1.3, 10], "900 K": [0.0092, 0.092, 0.9, 7.7]}}, "fermi_level_above_the_conduction_band_bottom_eV": {"300 K": [-0.12, -0.06, 0.0, 0.1], "600 K": [-0.31, -0.19, -0.07, 0.07], "900 K": [-0.54, -0.36, -0.18, 0.02]}, "conductivity_mass_in_electron_masses": {"300 K": [1.3, 1.3, 1.4, 2.0], "600 K": [1.9, 1.9, 2.0, 2.4], "900 K": [2.7, 2.7, 2.8, 3.1]}, "seebeck_mass_in_electron_masses": {"300 K": [2.6, 2.6, 2.7, 2.9], "600 K": [3.0, 3.0, 3.0, 3.2], "900 K": [3.3, 3.3, 3.3, 3.4]}, "highest_power_factor_over_relaxation_time_1e10_W_per_m_K2_s": {"300 K": 12, "600 K": 28, "900 K": 38}, "doping_at_that_power_factor_per_cm3": {"300 K": 3e+20, "600 K": 1e+21, "900 K": 1e+21}, "seebeck_coefficient_at_that_power_factor_microvolt_per_K": {"300 K": -158, "600 K": -158, "900 K": -206}, "gap_of_these_bands_eV": 2.48}, "structure": {"cell": {"a": 5.528, "c": 11.691}, "sites": [["Ag", "4e", 0, 0, 0.2545], ["Cu", "4c", 0, 0.5, 0], ["Ti", "2a", 0, 0, 0], ["S", "8i", 0.2453, 0.2453, 0.107]], "relaxed_in": "r²SCAN", "starting_structure": "a calculated one, made by putting other elements into a structure from the Materials Project or the Crystallography Open Database and relaxing it with the learned potential PET-OMat"}, "ground_state": {"method": "r²SCAN", "program": "dft", "energy_above_hull_meV_per_atom": 0, "magnetic_order": "none"}, "notes_on_the_results": {"notes": ["The bands are r²SCAN's, corrected by a fit to HSE06's own levels at 48 k-points. Near the edges the fit misses a point that is left out of it by about 13 meV, on average.", "The bands have a gap of 2.48 eV, against a gap of 1.74 eV in r²SCAN with spin–orbit coupling.", "Within 0.3 eV of their bottom, the conduction bands have minima at a point near k = (0.17, 0.17, 1) (4 valleys) and at a point near k = (0.17, 0, 1) (4 valleys, in one spin–orbit branch, 0.14 eV higher). Here k is in the reciprocal axes of the conventional cell. Valleys with a barrier of under 15 meV between them count as one. Where the coupling parts the spins, a valley that is named for a point may lie beside it.", "The highest power factor is sought among the dopings of 10¹⁷ to 10²¹ per cm³ that give the coefficient the carriers' own sign, and leave the Fermi level within 0.5 eV of the gap. At 900 K it is still rising at one of those limits."]}, "run_times": {"this_property": ["r²SCAN+SOC single point with band energies, 5 runs (9 atoms, 75 k-points): from 9 s (bands at 27 k-points) to 33 s (bands at 123 k-points) on 16 vCPUs (AMD EPYC), summing to 71 s.", "r²SCAN+SOC single point with band energies (9 atoms, 75 k-points, bands at 6 k-points): 16 s on 4 vCPUs (Intel Xeon).", "Gaussian-process model of a hybrid's correction to the bands, 4 runs: 1 to 3 s each on 4 vCPUs (AMD EPYC), summing to 7 s.", "HSE06+SOC single point with band energies, 3 runs (9 atoms, 3×3×3 k-mesh, light settings): from 72 s (bands at 12 k-points) to 2.0 min (bands at 18 k-points) on 16 vCPUs (AMD EPYC), summing to 4.6 min.", "BoltzTraP2, band interpolation and Boltzmann transport (9 atoms, 20 bands, 162 irreducible k-points): 9 s on 4 vCPUs (AMD EPYC).", "BoltzTraP2, band interpolation and search for valleys (9 atoms, 20 bands, 162 irreducible k-points): 3 s on 4 vCPUs (AMD EPYC).", "Together these used 95 vCPU-minutes."]}}